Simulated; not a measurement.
{"subject": "Diffusion of one H adatom on Ir(110)", "series": ["Adatoms on Ir(110), in which the adatom changes", "H adatoms on metals' fcc (110) faces, in which the substrate's metal changes"], "substrate": "The cell has Ir₈₄ and one adatom, in 10.83 × 11.49 Å at 90°, and is 23.6 Å high. It was cut from the fcc crystal (a = 3.830 Å in PBEsol), with close-packed rows along x, and its lowest 36 atoms are held. The clean slab was relaxed in each semilocal method, also from one random shake, which found nothing lower by over 0.02 eV. No other reconstruction was tried, whatever the real face does.", "method": {"PBEsol": "Plane-wave PAW in the DFT code, with a cutoff of 510 eV (the middle of a smooth one), 3 × 3 k-points centred on Γ, Gaussian smearing of 0.15 eV extrapolated to zero, and a dipole correction. Sites and saddles were run without spin, unless a test of each found a lower magnetic state. Each site and saddle is converged to 0.03 eV/Å on DFT's own forces, and each saddle's DFT curvature along its path is negative or nearly zero, unless a doubt says otherwise. Forces had an SCF tolerance of 1e-6 eV an atom, which is looser than the default. Each energy had the default, and the program's search for lower electronic states. In a magnetic slab that search keeps the order of the slab's moments.", "r²SCAN+rVV10": "Converged in the same way at its own lattice constant (+0.1%), with a cutoff of 570 eV. Its points began at PBEsol's, and it had no search of its own for other sites or paths.", "RPBE": "Converged in the same way at its own lattice constant (+1.5%), with a cutoff of 510 eV. Its points began at PBEsol's, and it had no search of its own for other sites or paths.", "search": "The learned potential PET-MAD-S v1.6.0 and then PET-OMat-S v1.0.0, corrected to this case's 23 PBEsol points, proposed the structures. From 9 unlike places it found 2 sites and traced 4 paths between sites. Exchange with the surface's atoms isn't covered. Every energy here is DFT's, but which sites a saddle joins, and the stability of each point in other directions, rest on that corrected potential.", "left_out": "The energies have no zero-point or thermal part, and no spin–orbit coupling. The cell is neutral, and the surface has no defects but those named."}, "known_errors": ["Against 87 measured barriers on flat faces, mostly of metals, r²SCAN+rVV10's median error is 26% (0.08 eV), more often too high than too low, which misses our mark of 20%. Between cases that share an adatom or a substrate and differ by over 0.1 eV, it has the right order in 169 of 186 pairs, with a mean error of 47% of the mean difference. The measurements have errors too, and those of different laboratories sometimes differ severalfold. On the 67 that all three have, the median errors are 25% in r²SCAN+rVV10, 26% in PBEsol and 19% in RPBE.", "Against 26 measured adsorption energies of metal atoms, nearly all on metals, r²SCAN+rVV10's median error is 26% (0.53 eV; always guessing the measured median gives 15%), and it binds too strongly in 21. That misses our mark of 10%.", "A harder search from other starts, begun on another potential, was made for 24 random cases of this sort. It changed none of 31 barriers by over 0.03 eV, and 2 more had a value in only one of the searches. Rearranged structures are only met by chance, and it met one over 0.1 eV below the usual search's lowest in 1 of those cases. In one its lowest site was 1.6 eV (20%) higher.", "In 15 random cases on flat metals, two more layers with a finer k-mesh and more vacuum changed barriers by a mean of 0.01 eV (2% of their mean size) and at most 0.03 eV, and adsorption energies by a mean of 0.04 eV (1% or less of their mean size) and at most 0.14 eV. In 1 case the larger cell gave no barrier. In one more the two cells' lowest sites were unlike structures, 2.8 eV apart.", "In 11 random cases on flat metals, a wider cell changed barriers by a mean of 0.01 eV (3% of their mean size) and at most 0.07 eV, and adsorption energies by a mean of 0.04 eV (1% of their mean size) and at most 0.11 eV. In one more the two cells' lowest sites were unlike structures, 1.1 eV apart."], "meanings": "An adsorption energy is from the clean slab and the free atom, and is negative where the atom binds. A barrier for hopping is the highest saddle on the lowest route that was found from the adatom's lowest site to a copy of it, less that site's energy. A structure counts as rearranged, and not as a site, if an atom of the slab has left its place, or if the adatom lies over 2 Å below where it would touch the slab from above (by covalent radii).", "doubts": ["Some of these results are doubtful; see the notes after them."], "energies_eV": {"barrier for hopping, in the easiest direction": {"PBEsol": 0.153, "r²SCAN+rVV10": 0.127, "RPBE": 0.122}, "barrier for hopping, in any other direction": {"PBEsol": 0.351, "r²SCAN+rVV10": 0.424, "RPBE": 0.415}, "adsorption energy": {"PBEsol": -3.004, "r²SCAN+rVV10": -2.931, "RPBE": -2.676}}, "agreement_between_methods": ["The barrier for hopping spans 0.031 eV among these 3 methods, or 23% of their mean size.", "The adsorption energy spans 0.328 eV among these 3 methods, or 11% of their mean size.", "They agree on the sign of each energy that more than one of them gives."], "rates_per_second": {"about": "At 25, 100, 250 and 400 °C, for crossing one copy of that saddle from the site that its barrier counts from, by transition-state theory with no tunnelling or recrossing. Every method takes PBEsol's prefactors, which treat the adatom alone, on a held slab, as a quantum harmonic oscillator. The prefactors haven't been checked against measurements, and an error of 0.1 eV in a barrier changes a rate 49-fold at 25 °C and 5.6-fold at 400 °C.", "hopping, in the easiest direction": {"prefactor": "1.6e13, 1.6e13, 1.7e13, 1.8e13 (from vibrations of 9.4, 29.9 and 40.7 THz at the site, and 9.2 and 59.0 THz across the saddle)", "note": "The barrier is under 3 kT from 250 °C in r²SCAN+rVV10 and RPBE, and from 400 °C in PBEsol. The motion is then no longer by separate hops, and the rate is only a scale.", "PBEsol": "4.2e10, 1.4e11, 5.9e11, 1.3e12", "r²SCAN+rVV10": "1.1e11, 3.2e11, 1.0e12, 2.1e12", "RPBE": "1.4e11, 3.7e11, 1.2e12, 2.2e12", "fastest_over_slowest": "3.3, 2.6, 2, 1.7"}, "hopping, in any other direction": {"prefactor": "1.8e14, 1.1e14, 6.9e13, 5.5e13 (from vibrations of 9.4, 29.9 and 40.7 THz at the site, and 12.5 and 24.3 THz across the saddle)", "PBEsol": "2.2e8, 2.0e9, 2.9e10, 1.3e11", "r²SCAN+rVV10": "1.3e7, 2.1e8, 5.7e9, 3.7e10", "RPBE": "1.8e7, 2.8e8, 6.9e9, 4.3e10", "fastest_over_slowest": "17, 9.7, 5, 3.5"}}, "routes_in_PBEsol": {"barrier for hopping, in the easiest direction": "The route runs along the close-packed rows. On the corrected potential the route has 2 moves, of 1.6 and 1.6 Å, and advances by (-2.7, 0.0) Å.", "barrier for hopping, in any other direction": "The route runs across the close-packed rows. On the corrected potential the route has 3 moves, of 1.6, 2.1 and 1.6 Å, and advances by (0.0, 3.8) Å."}, "sites_and_saddles_in_PBEsol": {"lowest site": {"place": "a short bridge, on a row", "nearest_neighbours_A": "2 Ir at 1.78", "height_over_the_clean_slab's_outermost_atom_A": 1.16, "most_displaced_atom_of_the_slab": "Ir, by 0.05 Å", "adatom's_Bader_charge_e": -0.11, "adatom's_Hirshfeld_moment_muB": 0.0, "change_in_the_work_function_eV": 0.04, "atoms_around_the_adatom_A": "H 0.00 0.00 0.00; Ir -1.39 0.00 -1.11; Ir 1.39 0.00 -1.11; Ir 0.00 1.92 -2.36; Ir 0.00 -1.92 -2.36; Ir -1.35 0.00 -3.77; Ir 1.35 0.00 -3.77; Ir 2.71 1.91 -2.34; Ir -2.71 1.91 -2.34; Ir -2.71 -1.92 -2.34; Ir 2.71 -1.92 -2.34"}, "saddle of the hop in the easiest direction": {"energy_over_the_lowest_site_eV": 0.153, "place": "0.7 Å from a short bridge, on a row", "nearest_neighbours_A": "1 Ir at 1.63", "height_over_the_clean_slab's_outermost_atom_A": 1.37, "most_displaced_atom_of_the_slab": "Ir, by 0.06 Å", "adatom's_Bader_charge_e": -0.08, "adatom's_Hirshfeld_moment_muB": 0.0, "change_in_the_work_function_eV": 0.05, "adatom's_rough_share_of_the_motion_along_the_path": 0.97, "atoms_around_the_adatom_A": "H 0.00 0.00 0.00; Ir -0.80 -0.52 -1.31; Ir 1.91 -0.51 -1.35; Ir 0.54 1.42 -2.56; Ir 0.54 -2.41 -2.55; Ir -2.16 1.41 -2.54; Ir -0.81 3.33 -1.37; Ir -3.52 -0.50 -1.37; Ir 1.90 3.33 -1.37; Ir -0.80 -0.49 -3.99; Ir -2.16 -2.41 -2.55"}, "saddle of the hop in another direction": {"energy_over_the_lowest_site_eV": 0.351, "place": "a long bridge, in the trough", "nearest_neighbours_A": "2 Ir at 1.93", "height_over_the_clean_slab's_outermost_atom_A": 0.64, "most_displaced_atom_of_the_slab": "Ir, by 0.09 Å", "adatom's_Bader_charge_e": -0.06, "adatom's_Hirshfeld_moment_muB": 0.0, "change_in_the_work_function_eV": 0.01, "adatom's_rough_share_of_the_motion_along_the_path": 0.95, "atoms_around_the_adatom_A": "H 0.00 0.00 0.00; Ir 0.00 1.83 -0.61; Ir 0.00 -1.83 -0.61; Ir 1.39 0.00 -1.88; Ir -1.40 0.00 -1.88; Ir 2.72 1.91 -0.65; Ir 2.72 -1.91 -0.65; Ir -2.73 1.91 -0.65; Ir -2.72 -1.91 -0.65; Ir 0.00 1.91 -3.25; Ir 0.00 -1.91 -3.25"}, "other site 1": {"energy_over_the_lowest_site_eV": 0.067, "place": "0.8 Å from the site atop an atom", "nearest_neighbours_A": "1 Ir at 1.60", "height_over_the_clean_slab's_outermost_atom_A": 1.39, "most_displaced_atom_of_the_slab": "Ir, by 0.06 Å", "adatom's_Bader_charge_e": -0.07, "adatom's_Hirshfeld_moment_muB": 0.0, "change_in_the_work_function_eV": 0.05, "atoms_around_the_adatom_A": "H 0.00 0.00 0.00; Ir 0.00 -0.87 -1.34; Ir 1.35 1.07 -2.56; Ir -1.35 1.07 -2.56; Ir 2.72 -0.85 -1.39; Ir -2.72 -0.85 -1.39; Ir 0.00 2.99 -1.40; Ir 1.35 -2.75 -2.57; Ir -1.36 -2.75 -2.57; Ir 0.00 -0.83 -4.01"}}, "clean_surface": {"work_function_eV": {"PBEsol": 5.07, "r²SCAN+rVV10": 5.05, "RPBE": 4.83}, "top_layer's_d_band_centre_from_the_Fermi_level_eV": {"PBEsol": {"Ir": -2.09}}, "largest_Hirshfeld_moment_of_an_atom_muB": {"PBEsol": 0.0, "r²SCAN+rVV10": 0.41, "RPBE": 0.0}}, "free_atom": {"moment_muB": {"PBEsol": 1.0, "r²SCAN+rVV10": 1.0, "RPBE": 1.0}}, "notes_on_the_results": {"doubts": ["For the lowest site, saddle of the hop in the easiest direction, saddle of the hop in another direction, other site 1 and clean slab, the program warned in r²SCAN+rVV10 that it couldn't confirm the electronic state as the lowest.", "The clean slab is magnetic in r²SCAN+rVV10 (up to 0.41 μB on an atom), but not in PBEsol and RPBE. That magnetism may be an error of the functional, which its values then carry."]}, "run_times": ["r²SCAN+rVV10 relaxation of a bulk metal in the DFT code (1 atoms): 12 s on 8 vCPUs (AMD EPYC).", "r²SCAN+rVV10 relaxation of a clean slab (84 atoms): 2,723 s on 16 vCPUs (AMD EPYC).", "PBEsol relaxation of a bulk metal in the DFT code (1 atoms): 8 s on 8 vCPUs (AMD EPYC).", "PBEsol relaxation of a clean slab, 2 runs (84 atoms): 101 to 340 s each on 16 vCPUs (AMD EPYC).", "search for sites and paths on the learned potential PET-MAD-S v1.6.0 (85 atoms): 162 s on 8 vCPUs (AMD EPYC).", "PBEsol single points that steer the search in the DFT code, 3 runs (85 atoms): 15 to 20 s each on one H100.", "search for sites and paths on the learned potential PET-OMat-S v1.0.0, corrected to the DFT points so far, 3 runs (85 atoms): 139 to 249 s each on 8 vCPUs (AMD EPYC, Intel Xeon).", "PBEsol points that settle a minimum, and its search for lower states, in the DFT code, 2 runs (85 atoms): 39 to 52 s each on one H100.", "PBEsol points that settle a saddle, and its search for lower states, in the DFT code, 2 runs (85 atoms): 42 to 49 s each on one H100.", "PBEsol single point of a clean slab, with the search for lower states, in the DFT code (84 atoms): 38 s on one H100.", "PBEsol states of a free atom in the DFT code (1 atoms): 8 s on 8 vCPUs (AMD EPYC).", "PBEsol single points for the adatom's vibrations in the DFT code, 3 runs (85 atoms): 23 to 29 s each on one H100.", "r²SCAN+rVV10 single point of a clean slab, with the search for lower states, in the DFT code (84 atoms): 2,561 s on 16 vCPUs (AMD EPYC).", "r²SCAN+rVV10 states of a free atom in the DFT code (1 atoms): 39 s on 8 vCPUs (AMD EPYC).", "r²SCAN+rVV10 points that settle a minimum, and its search for lower states, in the DFT code, 2 runs (85 atoms): 121 to 130 s each on one H100.", "r²SCAN+rVV10 points that settle a saddle, and its search for lower states, in the DFT code, 2 runs (85 atoms): 126 to 130 s each on one H100.", "RPBE relaxation of a bulk metal in the DFT code (1 atoms): 9 s on 8 vCPUs (AMD EPYC).", "RPBE relaxation of a clean slab, 2 runs (84 atoms): 121 to 388 s each on 16 vCPUs (AMD EPYC).", "RPBE single point of a clean slab, with the search for lower states, in the DFT code (84 atoms): 30 s on one H100.", "RPBE states of a free atom in the DFT code (1 atoms): 10 s on 8 vCPUs (AMD EPYC).", "RPBE points that settle a minimum, and its search for lower states, in the DFT code, 2 runs (85 atoms): 31 to 48 s each on one H100.", "RPBE points that settle a saddle, and its search for lower states, in the DFT code, 2 runs (85 atoms): 45 to 57 s each on one H100."]}